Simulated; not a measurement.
{"formula": "MnSO4·5H2O", "space_group": "P-1", "property": "refractive index and optical absorption", "method": {"name": "r²SCAN+U+rVV10 by independent particles, moved to HSE06's gap, without excitons, local fields, phonons or spin–orbit coupling", "program": "dft", "known_error": "We have no test on magnets, and in our tests on 54 other crystals with direct gaps over 1.2 eV, it missed the refractive index measured below the gap by 3% on average."}, "notes": ["In a magnet one shift for all transitions is crude, and those within an ion's own shell, which colour many such crystals, are missing. Local fields would lower the index and the absorption most for light polarised perpendicular to its chains.", "The onsets share the error of HSE06's gap. We have no test on such salts of divalent manganese, and in our tests on ten ionic halides without moments, to which it gave 4 to 6 eV, HSE06 was 1.1 to 2.6 eV narrower than the measured band gap.", "The remaining notes are on the crystal's structure and ground state.", "In our tests on oxides of divalent Mn or Ni, the gap in r²SCAN with a U was mostly too narrow, by up to 1.8 eV.", "r²SCAN+U+rVV10 can choose the wrong magnetic order, or give one to a crystal that really has none."], "caution": "The crystal's structure or ground state is in some doubt; see the notes after the results.", "values": {"refractive_index_at_long_wavelengths": 1.53, "electronic_permittivity": 2.33, "refractive_index_at_589_nm": 1.54, "refractive_index_at_589_nm_by_polarisation": {"at 6° from c": 1.53, "at 16° from b": 1.54, "nearly perpendicular to the bc plane": 1.54}, "birefringence_at_long_wavelengths": 0.015, "birefringence_at_589_nm": 0.015, "abbe_number": 80, "onset_of_direct_absorption_at_1_per_μm_eV": 7.23, "onset_above_band_gap_eV": 2.05, "onset_of_direct_absorption_at_10_per_μm_eV": 8.43, "direct_absorption_at_589_nm_per_μm": 0, "efficiency_of_an_ideal_solar_cell_0.5_μm_thick_by_direct_absorption_percent": 0.0}, "measured": ["Measured: refractive index 1.495 (at 589 nm)."], "structure": {"cell": {"a": 6.11, "b": 6.227, "c": 10.504, "alpha": 75.79, "beta": 82.08, "gamma": 70.4}, "sites": [["Mn", "1a", 0, 0, 0], ["Mn", "1g", 0, 0.5, 0.5], ["H", "2i", 0.0956, 0.33, 0.1046], ["H", "2i", 0.1365, 0.1398, 0.7097], ["H", "2i", 0.1774, 0.6201, 0.8754], ["H", "2i", 0.2236, 0.8036, 0.5139], ["H", "2i", 0.2551, 0.9317, 0.2964], ["H", "2i", 0.2672, 0.6126, 0.6466], ["H", "2i", 0.28, 0.12, 0.3625], ["H", "2i", 0.3693, 0.1408, 0.628], ["H", "2i", 0.3769, 0.1649, 0.8685], ["H", "2i", 0.4543, 0.8879, 0.8882], ["S", "2i", 0.3482, 0.531, 0.2122], ["O", "2i", 0.0313, 0.7295, 0.902], ["O", "2i", 0.156, 0.6969, 0.5791], ["O", "2i", 0.1758, 0.7679, 0.1776], ["O", "2i", 0.2011, 0.1771, 0.6206], ["O", "2i", 0.291, 0.4207, 0.3492], ["O", "2i", 0.324, 0.0278, 0.8981], ["O", "2i", 0.3308, 0.9526, 0.366], ["O", "2i", 0.3443, 0.3864, 0.1211], ["O", "2i", 0.4169, 0.4434, 0.7952]], "relaxed_in": "r²SCAN+U+rVV10 (U = 1.7 eV on Mn)", "starting_structure": "a measured one from the Crystallography Open Database"}, "ground_state": {"method": "r²SCAN+U+rVV10", "program": "dft", "energy_above_hull_meV_per_atom": 0, "magnetic_order": "ferromagnetic", "kind_of_order_is_decided_in_this_method": false}, "notes_on_the_results": {"notes": ["Every transition is moved up by 1.30 eV, which makes the least direct gap 5.19 eV, as in HSE06. That is also its band gap.", "The transition across r²SCAN+U+rVV10's least direct gap, at Γ, is forbidden or nearly so: its Kane energy 2|p|²/m is under 0.01 eV. The first transition at that point whose mean Kane energy is 1 eV or more lies 2.38 eV higher.", "Direct absorption that is under 1 per μm, but can still matter in a thick piece, begins at the least direct gap of 5.19 eV.", "Some polarisation reaches 1 per μm at 7.11 eV, and at 7.33 eV all of them do, a spread of 0.23 eV. The first polarisation lies at 46° from b and the last at 26° from b, 69° apart.", "Up to 12 eV, the mean ε₂, smoothed, has a peak of 2.3 at 11.3 eV.", "The remaining notes are on the crystal's structure and ground state.", "The magnetic order is undecided, since the lowest states are too close to rank with confidence.", "The gap depends on the order: in r²SCAN+U+rVV10 and on the same k-points, another state, with opposed spins and no net moment, has a gap that is 0.18 eV wider."]}, "run_times": {"this_property": ["HSE06 single point with band energies (42 atoms, 18 k-points, bands at 6 k-points, spin-polarised): 57 s on 16 vCPUs (AMD EPYC).", "r²SCAN+U+rVV10 single point with independent-particle optics, 2 runs (42 atoms, 108 k-points, spin-polarised): 2.1 min (1 k-point for the optics, 71 empty bands) and 14 min (104 empty bands) on 16 vCPUs (AMD EPYC).", "Together these used 4.5 vCPU-hours."]}}